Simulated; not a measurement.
{"formula": "Mo2RhPt", "space_group": "Pmm2", "property": "optical response and colour of a metal", "method": {"name": "r²SCAN", "program": "dft", "known_error": "In our tests on 21 metals, its reflectance near 633 nm missed the measured one by 4 percentage points in the median, but by 19 to 28 in copper, TiN and AuAl₂, and in an earlier test by 38 in VN."}, "notes": ["The spectrum is that of independent particles, without local fields or spin–orbit coupling. The free electrons' damping isn't calculated, but taken as 0.1 eV. The transitions between bands are smeared by 0.1 eV, and their lifetimes, which would smooth peaks and dips, are left out.", "A reflectance is a flat surface's at normal incidence, and the colour is that of its mirror reflection in daylight. They and ε are means over polarisations. The film is free-standing and has that mean ε, and the sunlight is AM1.5G. The sphere is far smaller than the wavelength, and a value for a range is a mean over photon energy.", "The lowest plasmon is taken as the first energy at which ε₁ rises through zero with an ε₂ under 2, or under 5 if that zero is sharp. The strongest peak of energy loss can lie far higher. Over 8 eV ε₁ often grazes zero, so the plasmon can be many eV wide, and another zero could have counted. Its energy hasn't been tested against measurement."], "values": {"unscreened_plasma_energy_of_free_electrons_eV": 5.98, "least_unscreened_plasma_energy_over_polarisations_eV": 4.83, "polarisation_of_plasmon_and_onset": "along a", "lowest_plasmon_eV": 12.24, "interband_onset_eV": null, "reflectance_percent": {"450 nm": 64, "550 nm": 60, "633 nm": 59, "650 nm": 59}, "permittivity_at_633_nm": {"ε1": 11, "ε2": 34}, "interband_ε2": {"0.5 eV": 49, "0.75 eV": 49, "1 eV": 40, "1.25 eV": 37, "1.5 eV": 30, "2 eV": 34, "3 eV": 33, "5 eV": 11}, "colour_CIELAB": {"L*": 82, "a*": 0, "b*": -2, "C*": 2}, "sunlight_absorbed_by_an_opaque_piece_percent": 36, "daylight_through_a_10_nm_film_percent": 11, "width_of_hyperbolic_range_eV": 0.0, "absorption_of_a_small_sphere_in_water_um2_per_um3": {"400 to 700 nm": 6.8, "700 to 1350 nm": 3.7}, "mean_interband_ε2_from_800_to_2500_nm": 40}, "structure": {"cell": {"a": 2.73, "b": 4.437, "c": 4.882}, "sites": [["Mo", "1a", 0, 0, 0], ["Mo", "1b", 0, 0.5, 0.3326], ["Rh", "1c", 0.5, 0, 0.4944], ["Pt", "1d", 0.5, 0.5, 0.8314]], "relaxed_in": "r²SCAN", "starting_structure": "a calculated one from the Open Quantum Materials Database"}, "ground_state": {"method": "r²SCAN", "program": "dft", "energy_above_hull_meV_per_atom": 0, "magnetic_order": "none"}, "notes_on_the_results": {"notes": ["The free electrons' plasma energy is 5.98 eV (7.0 along a, 5.9 along b and 4.8 along c). The plasmon is given for light polarised along a, where the crystal conducts best. That polarisation's ε₁ first rises through zero at 1.50 eV, but with an ε₂ of 35 that is too damped to count as a plasmon. The lowest zero that is sharp, or has little loss, is the plasmon at 12.24 eV.", "Up to 8 eV, the mean ε₂ of the transitions between bands has a local peak of 38 at 2.6 eV. For light polarised along a, the ε₂ of the transitions between bands is already over 1 at 0.3 eV, the lowest energy that is looked at, so no onset is given. A clear window, in which it stays under 1 just above the plasmon, is looked for only where the plasmon lies under 5 eV.", "At 633 nm, depending on the polarisation, it reflects 63% along a, 60% along b and 55% along c, a contrast of 9 points by the unrounded values.", "The absorption of a small sphere of it in water has no strong, clear peak between 0.5 and 5 eV, but rises to 39 μm² per μm³ by 5 eV. The sphere's plasmon needs ε₁ near −3.5 and a small ε₂.", "From 1.11 eV to 1.49 eV, ε₁ is negative for one polarisation and positive for another, and that is the widest of several such stretches. But to count as hyperbolic it has to be larger in size than ε₂ in both, and no such range is 0.05 eV wide. Within that stretch it comes nearest at 1.32 eV, where ε is −8.3 + 42i along a, 0.61 + 40i along b and 6.6 + 28i along c."]}, "run_times": {"this_property": ["r²SCAN single point with independent-particle optics (4 atoms, 1,008 k-points, 39 empty bands, k·p interpolation between the k-points): 24 min on 4 vCPUs (AMD EPYC)."]}}